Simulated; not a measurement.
{"formula": "K3MgIn3Br8", "space_group": "R-3m", "property": "Bader charges", "method": {"name": "r²SCAN+rVV10, with Bader's analysis of the density", "program": "our DFT code", "known_error": "In our tests on over 100 crystals, our DFT code's and VASP's mean charges of an element differed by 0.01 e in the median, and by about 0.3 e at most, in perchlorates, where our DFT code's match a calculation with all the electrons."}, "notes": ["A Bader charge is not an oxidation state: in a salt it's usually smaller, and in an alloy it also counts how the atoms share the space.", "Our own script averages the atoms' charges, and gives any maximum of the density on a bond between two like atoms of a non-metal or metalloid to those atoms.", "The remaining notes are on the crystal's structure and ground state.", "The gap of a halide in r²SCAN+rVV10 is typically 25 to 35% too narrow, by our tests."], "structure": {"cell": {"a": 9.118, "c": 22.707}, "sites": [["K", "9d", 0.5, 0, 0.5], ["Mg", "3b", 0, 0, 0.5], ["In", "9e", 0.5, 0, 0], ["Br", "6c", 0, 0, 0.2478], ["Br", "18h", 0.1406, 0.8594, 0.5692]], "relaxed_in": "r²SCAN+rVV10", "starting_structure": "a calculated one from the Alexandria database"}, "values": {"mean_charges_e": {"K": 0.84, "Mg": 1.72, "In": 0.73, "Br": -0.8}, "mean_basin_volumes_Å3": {"K": 21.8, "Mg": 6.2, "In": 32.4, "Br": 41.2}}, "ground_state": {"method": "r²SCAN+rVV10", "program": "our DFT code", "energy_above_hull_meV_per_atom": 62, "magnetic_order": "none"}, "notes_on_the_results": {"notes": ["The basins leave out 9% of the cell, where the density is under 0.001 electrons per bohr³."]}, "run_times": {"this_property": ["Our DFT code, r²SCAN+rVV10 single point with Bader charges (15 atoms, 4×4×4 k-mesh): 22 s on 4 vCPUs (AMD EPYC)."]}}